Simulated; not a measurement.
{"formula": "C14H12CuN4O4", "space_group": "C2/c", "property": "band gap and magnetic moments under pressure", "method": {"name": "r²SCAN+rVV10, from cells of slightly less and more volume with the shape and atoms relaxed, at 0 K", "program": "dft", "known_error": "In our tests of r²SCAN on nine mostly stiff crystals without moments, the gap's dE/d ln V was on average 1.0 eV from the measured one and its dE/dP 7 meV per GPa, though a soft crystal's error per GPa can be many times that, and those tests say nothing of a magnet's slopes."}, "notes": ["Its molecules, chains or layers are only weakly bound to one another, so the modulus, and any slope per GPa, is rough.", "The remaining notes are on the crystal's structure and ground state.", "r²SCAN binds monovalent Cu in oxides too weakly against divalent Cu and the metal, by about 0.1 eV for each Cu atom in our test against measurement. So it makes Cu₂O unstable against CuO and Cu, though the real one is stable.", "Without a U, the gap in r²SCAN+rVV10 of a compound with moments on an open d shell can be several times too narrow.", "r²SCAN+rVV10 can choose the wrong magnetic order, or give one to a crystal that really has none."], "caution": "Some of these results are doubtful; see the notes after them.", "values": {"gap_slope_with_pressure_meV_per_GPa": 16.1, "gap_slope_with_log_volume_eV": -0.29, "least_direct_gap_slope_with_log_volume_eV": 0.44, "log_moment_slope_with_log_volume": null, "hydrostatic_bulk_modulus_GPa": 18.0}, "structure": {"cell": {"a": 21.352, "b": 5.137, "c": 13.875, "beta": 116.45}, "sites": [["Cu", "4a", 0, 0, 0], ["C", "8f", 0.0327, 0.4508, 0.1465], ["C", "8f", 0.1121, 0.0627, 0.4565], ["C", "8f", 0.1272, 0.2339, 0.1786], ["C", "8f", 0.146, 0.4358, 0.2498], ["C", "8f", 0.1835, 0.1601, 0.4792], ["C", "8f", 0.2098, 0.3867, 0.5393], ["C", "8f", 0.2241, 0.0252, 0.4402], ["O", "8f", 0.0832, 0.1111, 0.8883], ["O", "8f", 0.0854, 0.1674, 0.5133], ["N", "8f", 0.0563, 0.2456, 0.1141], ["N", "8f", 0.0858, 0.4299, 0.7284], ["H", "8f", 0.0206, 0.5182, 0.3878], ["H", "8f", 0.0822, 0.2782, 0.774], ["H", "8f", 0.1587, 0.0803, 0.1702], ["H", "8f", 0.1779, 0.4913, 0.5689], ["H", "8f", 0.1958, 0.4888, 0.3142], ["H", "8f", 0.2028, 0.1494, 0.8935]], "relaxed_in": "r²SCAN+rVV10", "starting_structure": "a measured one from the Crystallography Open Database"}, "ground_state": {"method": "r²SCAN+rVV10", "program": "dft", "energy_above_hull_meV_per_atom": 207, "band_gap_eV": 1.91, "magnetic_order": "ferromagnetic", "kind_of_order_is_decided_in_this_method": false}, "notes_on_the_results": {"notes": ["With 2% less and more volume (steps of 0.02 in ln V), and the shape and atoms relaxed, in the same magnetic order, the pressure changes by +0.38 and −0.34 GPa, which is a bulk modulus of 18.0 GPa. Each 1% of volume changes a by 0.10%, b by 0.44% and c by 0.34%, and the angles too.", "The r²SCAN+rVV10 gap changes by +6 meV when squeezed and by −6 meV when stretched, so dE/d ln V is −0.29 eV and dE/dP is 16.1 meV per GPa.", "The least direct gap changes by −9 meV when squeezed and by +9 meV when stretched, so its dE/d ln V is 0.44 eV and its dE/dP is −24.5 meV per GPa.", "The moments are too weak for a slope, at 0.034 μB per atom. From the squeezed cell to the stretched one, the integral of the spin density's size is 0.034, 0.034 and 0.034 μB per atom.", "A slope of under 1 eV in the volume is within the method's error, so even its sign is unsure.", "The remaining notes are on the crystal's structure and ground state.", "The magnetic order is undecided, since the lowest states are too close to rank with confidence."]}, "run_times": {"this_property": ["r²SCAN+rVV10 relaxation in a fixed cell, 9 runs (70 atoms, 60 k-points, spin-polarised): from 40 s (1 step) to 5.8 min (8 steps) on 16 vCPUs, summing to 17 min.", "r²SCAN+rVV10 single point with band energies, 3 runs (70 atoms, 60 k-points, bands at 27 k-points, spin-polarised): 32 to 57 s each on 16 vCPUs (AMD EPYC), summing to 2.1 min.", "Together these used 5.1 vCPU-hours."]}}